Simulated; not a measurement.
{"formula": "C7H3N2NaO6", "space_group": "P3_121", "property": "electric field gradients and quadrupole couplings", "method": {"name": "r²SCAN+rVV10", "program": "dft", "known_error": "In our tests on 74 crystals, 83 quadrupole couplings of various elements lay typically 10% from the measured ones, and within 25% four times in five, though small ones can be far off."}, "notes": ["The gradients are for atoms at rest. Vzz is the tensor's principal value of largest size. A coupling is the size of eQVzz/h, for the isotope's tabulated quadrupole moment Q (Stone, IAEA, INDC(NDS)-0833, 2021). A site's number counts its element's sites in the structure's order.", "Our tests had no ²H, and no ¹⁴N in a molecule. Where water or a CH₃, NH₃ or NH₄ group turns, a measured coupling is an average, and can be far smaller.", "The remaining notes are on the crystal's structure and ground state.", "The gap in r²SCAN+rVV10 is typically 20 to 30% too narrow, by our tests."], "values": {"sites": {"Na": {"Vzz_1e21_V_per_m2": -0.71, "asymmetry": 0.51, "Vzz_axis": "towards a neighbouring O", "isotope": "23Na", "quadrupole_coupling_size_MHz": 1.79, "highest_NQR_line_MHz": 0.933}, "C1": {"Vzz_1e21_V_per_m2": 3.65, "asymmetry": 0.1}, "C2": {"Vzz_1e21_V_per_m2": 2.84, "asymmetry": 0.05}, "C3": {"Vzz_1e21_V_per_m2": 3.78, "asymmetry": 0.36}, "C4": {"Vzz_1e21_V_per_m2": -2.93, "asymmetry": 0.74}, "C5": {"Vzz_1e21_V_per_m2": 3.97, "asymmetry": 0.24}, "O1": {"Vzz_1e21_V_per_m2": -13.3, "asymmetry": 0.51, "isotope": "17O", "quadrupole_coupling_size_MHz": 8.25, "highest_NQR_line_MHz": 2.37}, "O2": {"Vzz_1e21_V_per_m2": -22.0, "asymmetry": 0.7, "isotope": "17O", "quadrupole_coupling_size_MHz": 13.6, "highest_NQR_line_MHz": 3.79}, "O3": {"Vzz_1e21_V_per_m2": -22.7, "asymmetry": 0.61, "isotope": "17O", "quadrupole_coupling_size_MHz": 14.0, "highest_NQR_line_MHz": 3.97}, "N": {"Vzz_1e21_V_per_m2": -2.49, "asymmetry": 0.07, "isotope": "14N", "quadrupole_coupling_size_MHz": 1.23, "highest_NQR_line_MHz": 0.943}, "H1": {"Vzz_1e21_V_per_m2": 2.8, "asymmetry": 0.06, "isotope": "2H", "quadrupole_coupling_size_MHz": 0.193, "highest_NQR_line_MHz": 0.148}, "H2": {"Vzz_1e21_V_per_m2": 2.85, "asymmetry": 0.02, "isotope": "2H", "quadrupole_coupling_size_MHz": 0.197, "highest_NQR_line_MHz": 0.148}}}, "structure": {"cell": {"a": 10.642, "c": 6.269}, "sites": [["Na", "3a", 0.1285, 0, "1/3"], ["C", "3b", 0.2, 0, "5/6"], ["C", "3b", 0.3421, 0, "5/6"], ["C", "3b", 0.6066, 0, "5/6"], ["C", "6c", 0.0723, 0.574, 0.3212], ["C", "6c", 0.0732, 0.4443, 0.325], ["O", "6c", 0.0667, 0.1801, 0.316], ["O", "6c", 0.1664, 0.8034, 0.4636], ["O", "6c", 0.1914, 0.6442, 0.6445], ["N", "6c", 0.1491, 0.6813, 0.4882], ["H", "3b", 0.708, 0, "5/6"], ["H", "6c", 0.1307, 0.4228, 0.4488]], "relaxed_in": "r²SCAN+rVV10", "starting_structure": "a measured one from the Crystallography Open Database"}, "ground_state": {"method": "r²SCAN+rVV10", "program": "dft", "energy_above_hull_meV_per_atom": 509, "magnetic_order": "none"}, "run_times": {"this_property": ["r²SCAN+rVV10 single point with electric field gradients (57 atoms, 72 k-points): 23 s on 16 vCPUs (AMD EPYC)."]}}